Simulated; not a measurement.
{"formula": "BN", "space_group": "P6_3/mmc", "property": "lattice thermal conductivity", "of": {"temperature_K": 300}, "method": {"name": "the phonons' Boltzmann equation with three-phonon, four-phonon and isotope scattering, and wave-like tunnelling between branches, on forces from r²SCAN+rVV10", "program": "The DFT code, phono3py 4.13 and FourPhonon 1.3, with our own scripts for the force constants", "known_error": "In our test of r²SCAN+rVV10 near 300 K on 14 crystals of layers or chains, and none of molecules, it was typically a factor of 1.4 from the measured value, and mostly too high."}, "notes": ["The conductivity is a mean over directions, for the perfect lattice as it is at 0 K, whether or not that survives to this temperature.", "The force constants were fitted to the forces in 84 randomly displaced supercells, with Born charges found by perturbation theory with r²SCAN.", "Across weak bonds the value is the least sure: in three layered crystals, other random supercells moved it by 11 to 24%, and the ratio of the best direction to the worst by up to 37%.", "The strongest bonds set the cubic forces' share, which says little of a loosely held atom.", "The carriers' medians are weighted by the heat that each mode carries, and that of the free path needn't be the product of the other two. These medians follow whichever modes still carry the heat, so more scattering can raise them.", "The carriers' speed along a direction is only its part that way, and the figures that name no direction are of the mean.", "Branches are counted from the lowest at each wavevector.", "The phonons' mesh has 3,969 wavevectors, and a listed mode's share of the heat is that of all its equivalent wavevectors together. The modes nearest Γ also stand for the longer waves that the mesh misses, so their shares, and those of the lowest frequencies, depend on the mesh.", "The grains' walls are taken to scatter every phonon.", "Wavevectors q are in the reciprocal axes of the conventional cell.", "The remaining notes are on the crystal's structure and ground state.", "The gap in r²SCAN+rVV10 is typically 20 to 30% too narrow, by our tests."], "values": {"conductivity_W_per_m_K": 200, "conductivity_by_axis_W_per_m_K": {"a": 290, "b": 290, "c": 6.5}, "isotopically_pure_conductivity_W_per_m_K": 250, "conductivity_in_100_nm_grains_W_per_m_K": 110, "lattice_thermal_diffusivity_mm2_per_s": 110, "isochoric_heat_capacity_MJ_per_m3_K": 1.85, "heat_carriers": {"median_free_path_nm": 74, "median_speed_km_per_s": 11, "median_lifetime_ps": 6.6, "percent_of_heat_capacity_that_carries_half_the_heat": 9.5}, "heat_carriers_along_the_best_direction": {"median_speed_km_per_s": 9.7, "median_lifetime_ps": 6.5, "percent_of_heat_capacity_that_carries_half_the_heat": 5.6}, "heat_carriers_along_the_worst_direction": {"median_speed_km_per_s": 2.4, "median_lifetime_ps": 7.5, "percent_of_heat_capacity_that_carries_half_the_heat": 0.82}, "frequency_below_which_heat_is_carried_cm-1": {"50%": 289, "90%": 726}, "percent_of_heat_by_frequency_cm-1": {"0 to 100": 7, "100 to 200": 27, "200 to 300": 17, "300 to 400": 10, "400 to 500": 4, "500 to 600": 4, "600 to 700": 17, "700 to 800": 8, "800 to 900": 3, "over 900": 3}, "percent_of_heat_by_branch": {"1": 11, "2": 9, "3": 21, "4": 19, "5": 17, "6": 17, "7 to 12": 6}, "modes_that_carry_the_most_heat": [{"branch": 4, "at": "q = (1/21, 0, 4/9)", "equivalent_wavevectors": 12, "frequency_cm-1": 100, "speed_km_per_s": 11, "lifetime_ps": 80, "percent_of_heat": 2.1}, {"branch": 3, "at": "q = (1/21, 0, 1/3)", "equivalent_wavevectors": 12, "frequency_cm-1": 102, "speed_km_per_s": 11, "lifetime_ps": 66, "percent_of_heat": 1.6}, {"branch": 3, "at": "q = (1/21, 0, 2/9)", "equivalent_wavevectors": 12, "frequency_cm-1": 104, "speed_km_per_s": 11, "lifetime_ps": 51, "percent_of_heat": 1.2}, {"branch": 6, "at": "q = (1/21, 0, 1/9)", "equivalent_wavevectors": 12, "frequency_cm-1": 156, "speed_km_per_s": 19, "lifetime_ps": 16, "percent_of_heat": 1.2}, {"branch": 2, "at": "q = (1/21, 0, 4/9)", "equivalent_wavevectors": 12, "frequency_cm-1": 97, "speed_km_per_s": 11, "lifetime_ps": 37, "percent_of_heat": 1.0}, {"branch": 5, "at": "q = (1/21, 0, 1/9)", "equivalent_wavevectors": 12, "frequency_cm-1": 144, "speed_km_per_s": 20, "lifetime_ps": 8.3, "percent_of_heat": 1.0}, {"branch": 3, "at": "q = (1/21, 0, 1/9)", "equivalent_wavevectors": 12, "frequency_cm-1": 105, "speed_km_per_s": 10, "lifetime_ps": 41, "percent_of_heat": 0.9}, {"branch": 6, "at": "q = (1/21, 0, 2/9)", "equivalent_wavevectors": 12, "frequency_cm-1": 154, "speed_km_per_s": 19, "lifetime_ps": 11, "percent_of_heat": 0.8}], "heat_capacity_weighted_anharmonic_linewidth_percent_of_frequency": 0.46, "cubic_forces_at_classical_thermal_displacements_percent_of_harmonic": 9, "four_phonon_percent_of_heat_carrying_phonons_scattering": 9, "tunnelling_percent_of_conductivity": 0}, "measured": ["The measured thermal conductivity of the lattice is 4.8 W/(m K), along c, at room temperature, by time-domain thermoreflectance, on a single crystal (Jiang et al., arXiv:1805.00564, 2018).", "The measured thermal conductivity of the lattice is 420 W/(m K), in the basal plane, at room temperature, by time-domain thermoreflectance, on a single crystal (Jiang et al., arXiv:1805.00564, 2018).", "Defects scatter too, so a real sample's value tends to lie below a perfect crystal's.", "Measured: thermal conductivity 25.1 W/(m K) (hexagonal, ceramic).", "Measured: thermal conductivity 390 W/(m K) (h-BN, in the basal plane, 298 K).", "Measured: thermal conductivity 4.8 W/(m K) (along c, 295 K, time-domain thermoreflectance).", "Measured: thermal conductivity 20 W/(m K) (α (hexagonal), ceramic).", "Measured: thermal conductivity 2.9 W/(m K) (hexagonal (α-BN), along c).", "Measured: thermal conductivity 0.19 W/(cm K) (hexagonal, ceramic, 323 K, hot-pressed, parallel to pressing direction).", "Measured: thermal conductivity 602 W/(m K) (h-BN, in the basal plane, 298 K, trilayer, uncertainty 247)."], "structure": {"cell": {"a": 2.501, "c": 6.525}, "sites": [["B", "2c", "1/3", "2/3", 0.25], ["N", "2d", "1/3", "2/3", 0.75]], "relaxed_in": "r²SCAN+rVV10", "starting_structure": "a measured one from the Crystallography Open Database"}, "ground_state": {"method": "r²SCAN+rVV10", "program": "dft", "energy_above_hull_meV_per_atom": 0, "magnetic_order": "none"}, "notes_on_the_results": {"notes": ["The conductivity would be 26% higher without four-phonon scattering, and 15% lower in the relaxation-time approximation. The rise without four-phonon scattering is more than those collisions' share suggests, partly since it rests on modes with little other scattering, which are sampled coarsely.", "A separate calculation of its harmonic spectrum, by frozen waves, found no imaginary mode at its own wavevectors."]}, "run_times": {"this_property": ["Drawing of randomly displaced supercells: 1 s on 4 vCPUs (AMD EPYC).", "r²SCAN+rVV10 single point, 84 runs: from 8 s (16 atoms, 18 k-points) to 37 s (32 atoms, 15 k-points) on 4 vCPUs, summing to 28 min.", "r²SCAN+rVV10 single point, 4 runs (32 atoms, 24 k-points): 6 to 9 s each on 16 vCPUs (AMD EPYC), summing to 31 s.", "r²SCAN DFPT permittivity and Born charges with their ground state (4 atoms, 324 k-points, 400-point k-mesh for the field's response in a reduced basis): 14 s on 4 vCPUs (AMD EPYC).", "phono3py and FourPhonon, phonon Boltzmann transport with three-phonon scattering and randomly sampled four-phonon processes, after a fit of force constants to given forces (4 atoms, 3,969 three-phonon q-points): 4.1 min on 16 vCPUs (AMD EPYC).", "Together these used 3.1 vCPU-hours."]}}